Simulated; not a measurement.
{"material": "amorphous SiO₂/largely crystalline HfO₂ with an oxide layer of Li", "family": "dipole layers between amorphous silica and largely crystalline hafnia", "design": {"dopant": "Li", "codopant": null, "share": 50}, "added_cations_1e14_per_cm2": {"Li": 7.26}, "method": "Learned potentials made this structure. NEP89 quenched the two films, and PET-MAD relaxed them, and then, with every mass set to 25 u, melted the middle of the stack at 5000 K, held it at 3200 K for 4.5 ps, cooled it to 1400 K in 9 ps and then to 100 K, and relaxed it. r²SCAN at 500 eV (PAW, Γ point, dipole correction) then relaxed it for up to 12 steps, towards 0.12 eV/Å. Atoms tagged 0 stayed where the potentials put them, and those tagged 2 moved as one body. The undoped stacks' and crystalline oxides' values were calculated beforehand in the DFT code, with the same PAW files. A threshold shift is the vacuum step of a blank, which is the same stack with a layer of HfO₂, less this stack's.", "check_against_measurements": "This method missed its check: for six elements, differences between mean shifts were 0.32 V off, where 0.25 was allowed and predicting no change gives 0.44. That supports a large change's direction, and not its size. The other quantities are unchecked. No measured shift was compared for Li.", "limits": "There is no silicon channel, gate metal or fixed charge, and the layer was put at the interface by hand. The potentials have no explicit long-range electrostatics. PET-MAD's energies favour large dipoles more than r²SCAN's do, so it probably exaggerates differences between layers. The slab's free faces can set its gap. The melt's height is fixed by an assumed volume for each oxide, which the added thickness mostly repeats.", "note": "This is one small glass. Its step scatters from glass to glass by 0.6 to 1.2 V, depending on the layer, so only the mean of many is a prediction. A state's shares are as the DFT code divides it among the atoms, and another division would give other shares.", "zero_of_the_shifts": "The blank only adds HfO₂ to HfO₂, which should shift nothing, yet its vacuum step lies 0.26 ± 0.05 V from that of the stack with no layer, for an unknown cause. So the zero of these shifts is unsure by about that much, and those from the blank were mostly more negative than the measured ones.", "threshold_shift_of_all_cells_V": {"mean": -0.852, "standard_error": 0.079, "cells": 126, "mean_from_the_stack_with_no_layer": -0.586}, "r2SCAN": {"vacuum_step_hafnia_less_silica_eV": -0.779, "slab_gap_eV": 4.202, "highest_filled_state_shares": {"O": 0.93, "Si": 0.04, "Hf": 0.01, "Li": 0.02}, "lowest_empty_state_shares": {"O": 0.4, "Si": 0.0, "Hf": 0.6, "Li": 0.0}, "threshold_shift_V": -0.809, "largest_force_left_eV_per_angstrom": 0.108, "dopants": {"Li": {"effective_coordination_number": 3.08, "oxygen_bond_angstrom": 1.975, "share_of_its_oxygens_on_Si": 0.48, "share_of_its_oxygens_on_Hf": 0.57}}, "Si_O_Si_bridges": 44, "oxygens_on_one_Si": 8, "O_O_bonds": 0}, "structure_from_the_learned_potentials": {"cell_angstrom": [10.5, 10.5, 27.0], "elements": "O Si O O Si O O O O O O O Si Si O O Si Si O O Si O O O O O O Si Si O Si Si O Si Si Si O Si O O O Si Si O O O O O Si Si O O Si Si O O O O O O Si O O O O Si O O O O Si O O O O Hf O O Hf O O O O O O O Hf O O O O O O Hf O O O O Hf O O O Hf Hf O O Hf Hf O O O O O O O O Hf O Hf O Hf Hf O Hf O Hf O Hf O Hf Hf O Hf O O Hf O Hf Hf O O Hf O Hf Li Li O Li Li Li Li O O Li O Li", "tags": "111010100010011100000100100111111011000101011111000100100001010010110010122222112211112221212122112212111122211111121222122221212111212122211211111111111111", "positions_angstrom": [[3.166, 4.914, 10.254], [1.808, 7.952, 11.802], [10.476, 1.66, 10.51], [10.174, 3.996, 5.029], [5.465, 10.218, 13.94], [6.128, 1.006, 5.507], [6.679, 0.596, 14.496], [4.032, 7.667, 8.131], [0.287, 7.834, 7.345], [8.171, 8.088, 7.695], [4.099, 0.502, 14.483], [9.475, 1.37, 5.421], [5.433, 10.312, 6.402], [3.343, 3.658, 9.216], [9.818, 8.389, 9.639], [8.797, 10.153, 11.2], [9.619, 8.668, 8.095], [2.504, 10.096, 6.663], [2.319, 4.42, 5.408], [2.261, 8.677, 5.861], [0.765, 8.012, 5.801], [6.892, 6.632, 9.763], [1.303, 0.606, 6.29], [10.314, 9.224, 5.19], [6.028, 0.778, 10.186], [5.412, 8.695, 6.084], [7.575, 3.194, 5.331], [2.524, 4.937, 11.756], [5.425, 9.967, 10.91], [4.414, 2.557, 9.572], [6.838, 7.132, 11.298], [8.889, 1.272, 10.844], [10.241, 4.169, 9.624], [4.936, 7.294, 6.827], [5.393, 4.752, 13.012], [0.716, 3.069, 10.303], [6.409, 2.52, 7.634], [6.594, 1.3, 8.695], [6.242, 6.45, 7.274], [1.947, 2.748, 9.281], [8.523, 5.543, 8.253], [9.404, 8.666, 11.181], [10.264, 0.127, 6.074], [8.102, 1.52, 9.368], [1.374, 3.736, 11.669], [2.268, 7.931, 10.211], [6.062, 6.122, 12.284], [6.107, 8.554, 11.082], [9.132, 2.937, 5.738], [0.816, 5.0, 5.662], [6.099, 10.469, 7.884], [1.81, 6.346, 12.201], [6.217, 2.586, 6.008], [9.75, 4.507, 8.127], [2.687, 8.815, 12.818], [9.269, 3.171, 7.342], [0.504, 5.069, 7.26], [4.152, 6.164, 5.95], [0.719, 6.55, 5.097], [4.066, 9.719, 10.073], [3.755, 4.588, 6.181], [3.718, 4.777, 12.83], [2.544, 9.824, 8.255], [3.454, 4.271, 7.744], [0.283, 8.479, 11.979], [7.463, 6.754, 8.266], [5.454, 8.696, 14.531], [8.565, 2.048, 12.178], [3.888, 0.28, 6.261], [4.923, 3.544, 5.682], [3.245, 8.653, 9.167], [9.679, 10.195, 7.537], [1.026, 0.85, 18.439], [2.656, 2.593, 19.951], [10.43, 2.585, 20.145], [4.06, 7.834, 20.441], [2.688, 0.836, 21.902], [7.94, 0.837, 21.902], [10.407, 4.376, 16.223], [3.452, 9.364, 16.295], [10.424, 6.081, 20.15], [7.934, 4.336, 21.916], [2.039, 0.815, 16.288], [6.07, 2.32, 16.808], [3.594, 2.775, 16.218], [5.966, 3.43, 12.394], [9.307, 4.332, 20.441], [2.684, 4.333, 21.911], [0.249, 0.83, 21.96], [1.22, 6.139, 16.217], [2.647, 6.079, 19.953], [9.136, 6.102, 16.203], [7.897, 6.079, 19.955], [7.943, 6.069, 17.861], [7.907, 2.595, 19.955], [10.431, 9.58, 20.142], [5.957, 9.955, 17.082], [6.689, 7.567, 17.364], [1.398, 2.584, 21.533], [7.937, 7.832, 21.906], [3.829, 7.789, 18.309], [5.495, 7.839, 21.971], [4.968, 8.054, 16.422], [2.137, 10.076, 14.416], [9.194, 2.673, 16.357], [1.266, 4.057, 17.675], [4.06, 4.336, 20.44], [6.649, 2.587, 21.538], [5.176, 9.584, 20.149], [5.212, 0.023, 12.375], [8.54, 0.833, 18.245], [9.073, 4.361, 18.337], [0.928, 8.552, 14.993], [3.809, 4.448, 18.267], [9.077, 7.828, 18.318], [0.245, 7.833, 21.965], [4.981, 4.252, 16.448], [5.5, 0.836, 21.963], [9.312, 7.83, 20.438], [5.493, 4.336, 21.969], [7.777, 9.465, 17.794], [4.066, 0.838, 20.437], [2.685, 7.832, 21.908], [6.644, 6.085, 21.541], [5.181, 2.588, 20.148], [7.835, 2.728, 17.766], [5.173, 6.087, 20.154], [2.249, 9.792, 17.908], [2.654, 9.583, 19.952], [2.589, 6.13, 17.784], [10.369, 7.789, 16.446], [9.068, 9.468, 16.267], [1.397, 9.58, 21.533], [1.108, 0.964, 13.707], [7.906, 9.583, 19.953], [2.266, 2.367, 17.859], [0.243, 4.331, 21.967], [9.317, 0.832, 20.435], [6.647, 9.584, 21.535], [3.806, 0.848, 18.294], [6.635, 4.608, 17.544], [1.393, 6.08, 21.537], [0.652, 3.751, 14.623], [4.665, 0.916, 16.407], [10.434, 2.442, 13.248], [10.117, 0.94, 17.018], [8.351, 7.56, 11.754], [8.388, 0.007, 14.787], [1.964, 2.412, 14.709], [3.172, 1.046, 9.455], [7.094, 2.23, 13.256], [1.236, 8.055, 17.888], [4.036, 6.19, 16.297], [1.861, 6.664, 14.47], [5.608, 4.757, 14.63], [5.421, 2.398, 11.094]]}, "structure_after_r2SCAN": {"cell_angstrom": [10.5, 10.5, 27.0], "elements": "O Si O O Si O O O O O O O Si Si O O Si Si O O Si O O O O O O Si Si O Si Si O Si Si Si O Si O O O Si Si O O O O O Si Si O O Si Si O O O O O O Si O O O O Si O O O O Si O O O O Hf O O Hf O O O O O O O Hf O O O O O O Hf O O O O Hf O O O Hf Hf O O Hf Hf O O O O O O O O Hf O Hf O Hf Hf O Hf O Hf O Hf O Hf Hf O Hf O O Hf O Hf Hf O O Hf O Hf Li Li O Li Li Li Li O O Li O Li", "tags": "111010100010011100000100100111111011000101011111000100100001010010110010122222112211112221212122112212111122211111121222122221212111212122211211111111111111", "positions_angstrom": [[2.967, 5.093, 10.164], [1.765, 8.048, 11.857], [10.501, 1.648, 10.435], [10.174, 3.996, 5.029], [5.291, 10.594, 13.834], [6.128, 1.006, 5.507], [6.686, 0.815, 14.024], [4.032, 7.667, 8.131], [0.287, 7.834, 7.345], [8.171, 8.088, 7.695], [4.001, 0.983, 14.401], [9.475, 1.37, 5.421], [5.433, 10.312, 6.402], [3.293, 3.779, 9.247], [9.8, 8.46, 9.652], [8.79, 10.247, 11.261], [9.619, 8.668, 8.095], [2.504, 10.096, 6.663], [2.319, 4.42, 5.408], [2.261, 8.677, 5.861], [0.765, 8.012, 5.801], [6.864, 6.824, 9.756], [1.303, 0.606, 6.29], [10.314, 9.224, 5.19], [5.99, 0.926, 10.198], [5.412, 8.695, 6.084], [7.575, 3.194, 5.331], [2.41, 5.055, 11.698], [5.387, 10.11, 10.925], [4.387, 2.766, 9.739], [6.83, 7.312, 11.299], [8.911, 1.332, 10.79], [10.212, 4.173, 9.626], [4.936, 7.294, 6.827], [5.296, 4.999, 12.994], [0.705, 3.082, 10.289], [6.409, 2.52, 7.634], [6.594, 1.3, 8.695], [6.242, 6.45, 7.274], [1.946, 2.797, 9.279], [8.523, 5.543, 8.253], [9.384, 8.757, 11.183], [10.264, 0.127, 6.074], [8.12, 1.466, 9.314], [1.305, 3.81, 11.652], [2.311, 8.075, 10.299], [5.948, 6.343, 12.221], [6.242, 8.816, 11.227], [9.132, 2.937, 5.738], [0.816, 5.0, 5.662], [6.099, 10.469, 7.884], [1.699, 6.44, 12.178], [6.217, 2.586, 6.008], [9.75, 4.507, 8.127], [2.51, 8.844, 13.038], [9.269, 3.171, 7.342], [0.504, 5.069, 7.26], [4.152, 6.164, 5.95], [0.719, 6.55, 5.097], [4.195, 9.721, 9.937], [3.755, 4.588, 6.181], [3.66, 4.863, 12.679], [2.544, 9.824, 8.255], [3.454, 4.271, 7.744], [0.257, 8.615, 11.981], [7.463, 6.754, 8.266], [5.174, 9.116, 14.515], [8.579, 2.262, 12.02], [3.888, 0.28, 6.261], [4.923, 3.544, 5.682], [3.266, 8.675, 9.158], [9.679, 10.195, 7.537], [0.53, 1.447, 18.122], [2.152, 3.206, 19.828], [9.926, 3.197, 20.023], [3.556, 8.447, 20.318], [2.184, 1.448, 21.779], [7.436, 1.449, 21.779], [9.979, 4.955, 16.057], [3.034, 9.874, 16.18], [9.92, 6.694, 20.027], [7.43, 4.948, 21.794], [1.856, 1.398, 16.097], [5.623, 2.904, 16.654], [3.159, 3.41, 16.117], [6.0, 3.68, 12.523], [8.803, 4.944, 20.318], [2.18, 4.946, 21.788], [-0.255, 1.442, 21.838], [0.796, 6.748, 16.07], [2.143, 6.691, 19.831], [8.692, 6.699, 16.069], [7.393, 6.692, 19.833], [7.514, 6.659, 17.739], [7.403, 3.208, 19.832], [9.927, 10.192, 20.019], [5.52, 10.571, 16.93], [6.248, 8.178, 17.346], [0.894, 3.196, 21.41], [7.433, 8.445, 21.784], [3.373, 8.362, 18.199], [4.991, 8.452, 21.848], [4.566, 8.596, 16.355], [1.946, 10.537, 14.306], [8.709, 3.308, 16.226], [0.794, 4.666, 17.551], [3.556, 4.948, 20.318], [6.145, 3.2, 21.415], [4.672, 10.196, 20.026], [4.79, 0.173, 12.276], [8.07, 1.443, 18.12], [8.624, 4.969, 18.217], [0.521, 9.303, 15.007], [3.333, 5.053, 18.16], [8.641, 8.42, 18.19], [-0.259, 8.445, 21.843], [4.56, 4.84, 16.366], [4.996, 1.448, 21.84], [8.808, 8.443, 20.315], [4.989, 4.948, 21.847], [7.326, 10.073, 17.658], [3.562, 1.45, 20.314], [2.181, 8.445, 21.785], [6.14, 6.697, 21.418], [4.677, 3.201, 20.025], [7.369, 3.34, 17.639], [4.669, 6.7, 20.032], [1.792, 10.382, 17.761], [2.15, 10.195, 19.83], [2.129, 6.724, 17.668], [9.935, 8.373, 16.363], [8.636, 10.039, 16.157], [0.893, 10.192, 21.41], [1.049, 1.435, 13.469], [7.402, 10.195, 19.831], [1.804, 2.986, 17.716], [-0.261, 4.944, 21.844], [8.813, 1.444, 20.313], [6.143, 10.197, 21.412], [3.313, 1.434, 18.213], [6.172, 5.2, 17.504], [0.889, 6.692, 21.414], [0.293, 4.154, 14.572], [4.168, 1.511, 16.336], [10.273, 2.856, 13.11], [9.514, 1.52, 16.824], [8.369, 7.619, 11.764], [8.308, 0.122, 14.374], [1.691, 2.902, 14.615], [3.221, 1.199, 9.542], [7.185, 2.478, 13.204], [0.792, 8.629, 17.809], [3.578, 6.766, 16.149], [1.802, 7.413, 14.549], [5.341, 5.246, 14.596], [5.439, 2.595, 11.208]]}, "run_times": ["melt and quench of 2 cells with the learned potential PET-MAD, 64 runs (156 atoms): 1,979 to 5,468 s each on 4 vCPUs (AMD EPYC, Intel Xeon).", "r²SCAN relaxation, 126 runs (156 atoms): 79 to 797 s each on 16 vCPUs (AMD EPYC, Intel Xeon).", "HSE06 single point, 4 runs (156 atoms): 360 to 636 s each on 16 vCPUs (AMD EPYC, Intel Xeon)."]}